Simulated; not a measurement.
{"material": "amorphous Al₀.₆Ta₀.₄O₁.₁₆N₀.₅ on Si", "family": "amorphous insulators on silicon, germanium and other cubic channels", "design": {"channel": "Si", "host": "Al", "guest": "Ta", "share": 0.4, "nitrogen": 0.3}, "what": "one periodic stack of amorphous Al₀.₆Ta₀.₄O₁.₁₆N₀.₅ and Si(001), with two interfaces", "formula": "Al29Ta19N28O65Si88", "method": "A stack is periodic, with two abrupt interfaces on Si(001), and has no native oxide, interlayer, hydrogen or fixed charge. The insulator has just enough extra anions to take the electrons of the faces' cut bonds. The insulator was melted and quenched between the faces by the learned potential PET-MAD, with every mass set to 25 u, under restraints that keep the channel whole, its back bonds free of anions, the anions apart and the film unpolarised. Then r²SCAN relaxed it for up to about eight steps at one k-point, with the channel's inner planes held, and lined up the two sides by the potentials at their atoms. The insulator's edges are medians over 6 cells of the glass alone, which PET-MAD quenched and r²SCAN relaxed. They are from PBE0 with 1/ε∞ of exact exchange, in one snapshot of PET-MAD's zero-point and 300 K vibrations. The channel's edges are HSE06's at r²SCAN's lattice, with the valence edge raised as spin–orbit coupling raises r²SCAN's. The code is our DFT code, but for the channel's lattice and spin–orbit shift and the glass's ε∞, which are VASP's.", "check_against_measurements": {"summary": "This method failed its check, against internal photoemission from one group on 12 channels and photoemission from seven groups on silicon. Between channels, a change in the insulator's conduction edge over the channel's valence edge was 0.68 eV off (root mean square), where 0.5 was allowed and predicting no change gives 0.70. A change of insulator was 0.69 eV off for electrons, against 0.64, and 0.87 for holes, against 0.92. Without silica, both were about twice as far off as predicting no change. Against internal photoemission, the conduction edges of insulators other than silica lay 0.5 eV too low on silicon, on average, and 0.5 eV too high on germanium. Barriers for holes were 0.7 eV too high on average, and Al₂O₃'s and HfO₂'s on silicon 0.9 to 2.3 eV too high. Nine of the alloy channels weren't compared, SiGe among them. The channel's gap, which the barrier for electrons subtracts, is unchecked, as are the density, the permittivity and the bonds.", "properties": {}}, "caveats": ["The potential feels no long-range field, and it sets where the ions near the interface end up, and so the interface's dipole. Melting eight pairs again in r²SCAN moved their mean barriers by up to 0.7 eV, and the standard errors leave that out.", "A stack has a gap if r²SCAN gives it over 0.3 eV at its one k-point. The others are averaged in, and the mean is unsound if they are the majority.", "By our own rule, a cell is partly crystallised if its cations' strongest Bragg peak is over half a perfect crystal's. Glassy ones have 0.15 to 0.4 of it, and some lie between.", "The hybrid's gaps of these glasses can miss those of real films by about 2 eV either way. Silica's is 9.9 eV against a measured 8.9 (Afanas'ev and Stesmans, 2000)."], "why_null": "On silicon, melts by this potential put the conduction edges of Al₂O₃, AlN and ZrO₂ 0.9 to 1.7 eV below those from internal photoemission, so such melts' barriers are left null where the cations are mostly Al or mostly Zr.", "against_photoemission": "This very pair wasn't compared. In the check's Al₂O₃ on Si, the insulator's conduction edge over the channel's valence edge is 1.37 eV below the median of 4 series of measurements (whose values span 0.6 eV), and the barrier for holes is 1.87 eV above the median of 6 series of measurements (whose values span 1.0 eV). Nitrogen moves the valence edge, and this design may miss by another amount.", "this_stack": {"electron_barrier_ev": null, "hole_barrier_ev": null, "r2scan_gap_at_one_k_point_ev": 0.638}, "mean_of_all_stacks": {"electron_barrier_ev": null, "hole_barrier_ev": null, "percent_with_a_gap": 60.0}, "partly_crystallised": false, "strongest_bragg_peak_of_the_cations": 0.23, "mean_atom_of_the_channel_faces": {"bonds_to_insulator_anions": 2.0, "bonds_to_insulator_cations": 0.188, "bonds_along_the_face": 0.0, "share_with_under_four_bonds": 0.0}, "largest_force_left_ev_angstrom": 0.115, "quench_ps": 14.1, "structure_from_learned_potential": {"lattice_angstrom": [[10.88, 0.0, 0.0], [0.0, 10.88, 0.0], [0.0, 0.0, 31.098]], "sites_fractional": [["Si", 0.0289, 0.0044, 0.4345], ["Si", 0.2318, 0.2107, 0.4427], ["Si", 0.9891, 0.4724, 0.4416], ["Si", 0.2833, 0.779, 0.4354], ["Si", 0.4919, 0.9871, 0.4289], ["Si", 0.7717, 0.2781, 0.4418], ["Si", 0.5456, 0.5141, 0.4439], ["Si", 0.73, 0.7459, 0.4395], ["Si", 0.1273, 0.3632, 0.3976], ["Si", 0.3771, 0.1319, 0.3927], ["Si", 0.1393, 0.8758, 0.3894], ["Si", 0.3835, 0.6151, 0.4], ["Si", 0.6368, 0.3786, 0.3943], ["Si", 0.8786, 0.1257, 0.3983], ["Si", 0.6311, 0.8736, 0.3892], ["Si", 0.8839, 0.6299, 0.4], ["Si", 0.9995, 0.2484, 0.3513], ["Si", 0.2568, 0.0064, 0.3477], ["Si", 0.0027, 0.7494, 0.3512], ["Si", 0.2517, 0.4967, 0.3539], ["Si", 0.5049, 0.2567, 0.3508], ["Si", 0.7561, 0.0054, 0.3503], ["Si", 0.4974, 0.7445, 0.3506], ["Si", 0.7585, 0.5084, 0.3514], ["Si", 0.125, 0.125, 0.3061], ["Si", 0.375, 0.375, 0.3061], ["Si", 0.125, 0.625, 0.3061], ["Si", 0.375, 0.875, 0.3061], ["Si", 0.625, 0.125, 0.3061], ["Si", 0.875, 0.375, 0.3061], ["Si", 0.625, 0.625, 0.3061], ["Si", 0.875, 0.875, 0.3061], ["Si", 0.0, 0.0, 0.2624], ["Si", 0.25, 0.25, 0.2624], ["Si", 0.0, 0.5, 0.2624], ["Si", 0.25, 0.75, 0.2624], ["Si", 0.5, 0.0, 0.2624], ["Si", 0.75, 0.25, 0.2624], ["Si", 0.5, 0.5, 0.2624], ["Si", 0.75, 0.75, 0.2624], ["Si", 0.125, 0.375, 0.2187], ["Si", 0.375, 0.125, 0.2187], ["Si", 0.125, 0.875, 0.2187], ["Si", 0.375, 0.625, 0.2187], ["Si", 0.625, 0.375, 0.2187], ["Si", 0.875, 0.125, 0.2187], ["Si", 0.625, 0.875, 0.2187], ["Si", 0.875, 0.625, 0.2187], ["Si", 0.0, 0.25, 0.1749], ["Si", 0.25, 0.0, 0.1749], ["Si", 0.0, 0.75, 0.1749], ["Si", 0.25, 0.5, 0.1749], ["Si", 0.5, 0.25, 0.1749], ["Si", 0.75, 0.0, 0.1749], ["Si", 0.5, 0.75, 0.1749], ["Si", 0.75, 0.5, 0.1749], ["Si", 0.125, 0.125, 0.1312], ["Si", 0.375, 0.375, 0.1312], ["Si", 0.125, 0.625, 0.1312], ["Si", 0.375, 0.875, 0.1312], ["Si", 0.625, 0.125, 0.1312], ["Si", 0.875, 0.375, 0.1312], ["Si", 0.625, 0.625, 0.1312], ["Si", 0.875, 0.875, 0.1312], ["Si", 0.9977, 0.0011, 0.0885], ["Si", 0.2462, 0.2573, 0.087], ["Si", 0.9995, 0.4966, 0.0861], ["Si", 0.2522, 0.7524, 0.0864], ["Si", 0.496, 0.0009, 0.0882], ["Si", 0.75, 0.257, 0.0864], ["Si", 0.4998, 0.4983, 0.0865], ["Si", 0.747, 0.7541, 0.0887], ["Si", 0.1224, 0.3733, 0.0386], ["Si", 0.3768, 0.135, 0.0463], ["Si", 0.1241, 0.8821, 0.0445], ["Si", 0.377, 0.6243, 0.0421], ["Si", 0.6284, 0.3839, 0.0408], ["Si", 0.8769, 0.1273, 0.0449], ["Si", 0.6174, 0.873, 0.0449], ["Si", 0.8705, 0.6285, 0.0468], ["Si", 0.014, 0.2233, 0.9953], ["Si", 0.2334, 0.0305, 0.0046], ["Si", 0.0152, 0.7321, 0.0054], ["Si", 0.2282, 0.5289, 0.9983], ["Si", 0.5223, 0.2305, 0.0011], ["Si", 0.7271, 0.0199, 0.0063], ["Si", 0.5183, 0.7307, 0.9979], ["Si", 0.7347, 0.5379, 0.9975], ["N", 0.0388, 0.1837, 0.8544], ["Al", 0.1787, 0.5926, 0.5108], ["O", 0.014, 0.6531, 0.8554], ["N", 0.4873, 0.7363, 0.5273], ["Ta", 0.4691, 0.2172, 0.7528], ["O", 0.2061, 0.9995, 0.6487], ["Ta", 0.6253, 0.7523, 0.9168], ["Al", 0.3254, 0.9983, 0.6896], ["Al", 0.7766, 0.4336, 0.6073], ["O", 0.9052, 0.5478, 0.6082], ["N", 0.0103, 0.1663, 0.707], ["O", 0.414, 0.365, 0.774], ["O", 0.6423, 0.4886, 0.5649], ["N", 0.1136, 0.6873, 0.5541], ["Al", 0.0088, 0.3511, 0.8441], ["O", 0.3795, 0.815, 0.7765], ["Al", 0.6524, 0.3569, 0.5318], ["O", 0.5293, 0.135, 0.8877], ["N", 0.6207, 0.1177, 0.9829], ["Al", 0.2535, 0.4079, 0.6486], ["N", 0.733, 0.0634, 0.7071], ["O", 0.0433, 0.8196, 0.6207], ["O", 0.1565, 0.9485, 0.8008], ["O", 0.7558, 0.4678, 0.7344], ["Ta", 0.9014, 0.0683, 0.6762], ["O", 0.215, 0.2952, 0.9083], ["Ta", 0.9646, 0.7794, 0.8992], ["Al", 0.6974, 0.7479, 0.8349], ["Al", 0.4336, 0.2201, 0.5992], ["O", 0.8525, 0.0119, 0.7999], ["O", 0.7766, 0.6352, 0.8054], ["Ta", 0.0926, 0.5807, 0.7232], ["Al", 0.8883, 0.3927, 0.7562], ["O", 0.4572, 0.6072, 0.7803], ["Ta", 0.7456, 0.107, 0.7669], ["Al", 0.9761, 0.9294, 0.5875], ["N", 0.4714, 0.894, 0.6944], ["N", 0.9641, 0.2485, 0.9446], ["N", 0.8261, 0.3153, 0.6544], ["O", 0.2107, 0.739, 0.4812], ["O", 0.6641, 0.7304, 0.7344], ["O", 0.1695, 0.5148, 0.6201], ["N", 0.249, 0.4416, 0.7112], ["Al", 0.3875, 0.4994, 0.7413], ["O", 0.8501, 0.8526, 0.5625], ["Al", 0.2181, 0.8277, 0.7672], ["O", 0.932, 0.6402, 0.7332], ["O", 0.7953, 0.1192, 0.8776], ["O", 0.8771, 0.3781, 0.4573], ["Ta", 0.0545, 0.6364, 0.6087], ["Ta", 0.5937, 0.0044, 0.6674], ["Al", 0.5291, 0.2891, 0.9099], ["Al", 0.8937, 0.1814, 0.5632], ["O", 0.2743, 0.1708, 0.5826], ["O", 0.1205, 0.632, 0.9923], ["Ta", 0.6877, 0.0774, 0.9213], ["N", 0.5613, 0.6758, 0.867], ["O", 0.2864, 0.2335, 0.4926], ["Al", 0.495, 0.5128, 0.6449], ["O", 0.5449, 0.0398, 0.4768], ["Ta", 0.5187, 0.0006, 0.843], ["N", 0.2943, 0.6161, 0.8595], ["Al", 0.9815, 0.3164, 0.6713], ["O", 0.967, 0.9189, 0.6913], ["O", 0.6903, 0.2517, 0.4866], ["O", 0.4558, 0.2909, 0.9596], ["N", 0.3882, 0.8795, 0.8609], ["O", 0.1317, 0.1239, 0.9793], ["O", 0.1581, 0.2262, 0.7821], ["Ta", 0.1881, 0.1136, 0.5242], ["O", 0.6102, 0.8695, 0.8133], ["N", 0.1477, 0.2771, 0.654], ["N", 0.2934, 0.9513, 0.5332], ["O", 0.5418, 0.4565, 0.4935], ["O", 0.4442, 0.3951, 0.8801], ["Al", 0.0983, 0.1832, 0.9136], ["O", 0.893, 0.425, 0.8788], ["N", 0.6194, 0.9247, 0.8959], ["O", 0.5712, 0.9795, 0.5526], ["O", 0.5869, 0.2829, 0.7161], ["Al", 0.9164, 0.0644, 0.8484], ["O", 0.5478, 0.2353, 0.554], ["O", 0.3189, 0.5288, 0.5262], ["Ta", 0.4949, 0.7409, 0.728], ["O", 0.7989, 0.3182, 0.564], ["O", 0.7442, 0.8241, 0.4834], ["N", 0.3274, 0.1509, 0.7214], ["Al", 0.1499, 0.5979, 0.8282], ["O", 0.9543, 0.7762, 0.9595], ["Al", 0.1105, 0.8644, 0.6717], ["Al", 0.7188, 0.9477, 0.5733], ["Al", 0.8548, 0.9187, 0.5075], ["Al", 0.8762, 0.5611, 0.8447], ["O", 0.7857, 0.9731, 0.9593], ["Al", 0.8372, 0.3509, 0.9265], ["Ta", 0.2791, 0.9026, 0.9091], ["O", 0.2789, 0.5093, 0.9489], ["O", 0.3629, 0.1089, 0.8243], ["Ta", 0.4167, 0.7066, 0.8315], ["N", 0.6428, 0.6519, 0.9744], ["N", 0.7968, 0.7197, 0.8859], ["O", 0.0664, 0.9565, 0.5418], ["O", 0.1162, 0.6863, 0.6754], ["N", 0.9679, 0.085, 0.6142], ["O", 0.8182, 0.4725, 0.9618], ["N", 0.7897, 0.0655, 0.5356], ["Al", 0.7789, 0.6253, 0.7469], ["O", 0.9651, 0.9118, 0.4682], ["O", 0.4664, 0.7831, 0.9506], ["Ta", 0.4506, 0.8995, 0.5137], ["O", 0.4488, 0.6038, 0.603], ["O", 0.1971, 0.0479, 0.8908], ["O", 0.0688, 0.5139, 0.4825], ["O", 0.7113, 0.9412, 0.6287], ["N", 0.1332, 0.0953, 0.4615], ["N", 0.3969, 0.8783, 0.4514], ["O", 0.0485, 0.2001, 0.5439], ["Ta", 0.1918, 0.1026, 0.8224], ["Al", 0.704, 0.3724, 0.6895], ["N", 0.0216, 0.4065, 0.7212], ["O", 0.6493, 0.4706, 0.6488], ["Ta", 0.1739, 0.2672, 0.7205], ["O", 0.82, 0.2575, 0.7747], ["O", 0.2181, 0.886, 0.7155], ["O", 0.6879, 0.2843, 0.9201], ["O", 0.4049, 0.3713, 0.63], ["O", 0.9438, 0.4551, 0.8047], ["O", 0.1539, 0.7919, 0.9088], ["O", 0.1478, 0.44, 0.8472], ["Ta", 0.2862, 0.4441, 0.8928], ["Al", 0.1492, 0.1347, 0.6215], ["Ta", 0.4777, 0.5746, 0.5449], ["N", 0.5788, 0.1119, 0.7902], ["Al", 0.1687, 0.8327, 0.5291], ["O", 0.3073, 0.9633, 0.9652], ["O", 0.9631, 0.9333, 0.8775], ["N", 0.4574, 0.5944, 0.697], ["Al", 0.6293, 0.1181, 0.5192], ["N", 0.4916, 0.1139, 0.641], ["N", 0.166, 0.6607, 0.7736], ["O", 0.6381, 0.6308, 0.45]]}, "structure_after_r2scan": {"lattice_angstrom": [[10.88, 0.0, 0.0], [0.0, 10.88, 0.0], [0.0, 0.0, 31.098]], "sites_fractional": [["Si", 0.026, 0.0, 0.435], ["Si", 0.2287, 0.2072, 0.4423], ["Si", 0.9855, 0.4699, 0.4395], ["Si", 0.2812, 0.7734, 0.4351], ["Si", 0.4901, 0.9826, 0.4276], ["Si", 0.7691, 0.275, 0.4402], ["Si", 0.5429, 0.511, 0.442], ["Si", 0.7263, 0.7423, 0.4367], ["Si", 0.1256, 0.3602, 0.3973], ["Si", 0.3752, 0.1301, 0.393], ["Si", 0.137, 0.8725, 0.3899], ["Si", 0.3802, 0.6108, 0.3997], ["Si", 0.6342, 0.3751, 0.3931], ["Si", 0.8769, 0.1213, 0.3985], ["Si", 0.6291, 0.8719, 0.3876], ["Si", 0.8823, 0.6283, 0.3991], ["Si", 0.9978, 0.2457, 0.351], ["Si", 0.2544, 0.004, 0.3479], ["Si", 0.0013, 0.7481, 0.3506], ["Si", 0.2493, 0.4941, 0.3532], ["Si", 0.5025, 0.2538, 0.3501], ["Si", 0.7551, 0.0041, 0.3496], ["Si", 0.4946, 0.7422, 0.35], ["Si", 0.757, 0.5067, 0.3508], ["Si", 0.125, 0.125, 0.3061], ["Si", 0.375, 0.375, 0.3061], ["Si", 0.125, 0.625, 0.3061], ["Si", 0.375, 0.875, 0.3061], ["Si", 0.625, 0.125, 0.3061], ["Si", 0.875, 0.375, 0.3061], ["Si", 0.625, 0.625, 0.3061], ["Si", 0.875, 0.875, 0.3061], ["Si", 0.0, 0.0, 0.2624], ["Si", 0.25, 0.25, 0.2624], ["Si", 0.0, 0.5, 0.2624], ["Si", 0.25, 0.75, 0.2624], ["Si", 0.5, 0.0, 0.2624], ["Si", 0.75, 0.25, 0.2624], ["Si", 0.5, 0.5, 0.2624], ["Si", 0.75, 0.75, 0.2624], ["Si", 0.125, 0.375, 0.2187], ["Si", 0.375, 0.125, 0.2187], ["Si", 0.125, 0.875, 0.2187], ["Si", 0.375, 0.625, 0.2187], ["Si", 0.625, 0.375, 0.2187], ["Si", 0.875, 0.125, 0.2187], ["Si", 0.625, 0.875, 0.2187], ["Si", 0.875, 0.625, 0.2187], ["Si", 0.0, 0.25, 0.1749], ["Si", 0.25, 0.0, 0.1749], ["Si", 0.0, 0.75, 0.1749], ["Si", 0.25, 0.5, 0.1749], ["Si", 0.5, 0.25, 0.1749], ["Si", 0.75, 0.0, 0.1749], ["Si", 0.5, 0.75, 0.1749], ["Si", 0.75, 0.5, 0.1749], ["Si", 0.125, 0.125, 0.1312], ["Si", 0.375, 0.375, 0.1312], ["Si", 0.125, 0.625, 0.1312], ["Si", 0.375, 0.875, 0.1312], ["Si", 0.625, 0.125, 0.1312], ["Si", 0.875, 0.375, 0.1312], ["Si", 0.625, 0.625, 0.1312], ["Si", 0.875, 0.875, 0.1312], ["Si", 0.9972, 0.0009, 0.0881], ["Si", 0.2456, 0.2568, 0.0869], ["Si", 0.9973, 0.4974, 0.0858], ["Si", 0.2502, 0.753, 0.0863], ["Si", 0.4951, 0.0011, 0.0876], ["Si", 0.7487, 0.2576, 0.086], ["Si", 0.4982, 0.4995, 0.0862], ["Si", 0.7441, 0.7547, 0.0878], ["Si", 0.1181, 0.37, 0.0383], ["Si", 0.3742, 0.1342, 0.0453], ["Si", 0.1214, 0.8801, 0.0433], ["Si", 0.3711, 0.6231, 0.0414], ["Si", 0.6238, 0.383, 0.0398], ["Si", 0.8738, 0.1253, 0.0442], ["Si", 0.6112, 0.8709, 0.0426], ["Si", 0.865, 0.6265, 0.0454], ["Si", 0.0095, 0.2207, 0.9943], ["Si", 0.2309, 0.0289, 0.0036], ["Si", 0.0122, 0.7283, 0.0049], ["Si", 0.2222, 0.525, 0.9983], ["Si", 0.5192, 0.2295, 0.9996], ["Si", 0.7241, 0.0177, 0.0054], ["Si", 0.5055, 0.7311, 0.9952], ["Si", 0.7267, 0.5363, 0.996], ["N", 0.0375, 0.1717, 0.8548], ["Al", 0.1743, 0.5862, 0.5099], ["O", 0.0113, 0.6432, 0.855], ["N", 0.4806, 0.726, 0.5245], ["Ta", 0.4573, 0.202, 0.7561], ["O", 0.1984, 0.9855, 0.6489], ["Ta", 0.627, 0.7453, 0.9153], ["Al", 0.3142, 0.9814, 0.691], ["Al", 0.7682, 0.4215, 0.6076], ["O", 0.8968, 0.5378, 0.6071], ["N", 0.0032, 0.1536, 0.7065], ["O", 0.3988, 0.352, 0.774], ["O", 0.6354, 0.4775, 0.5654], ["N", 0.1099, 0.6798, 0.5538], ["Al", 0.0063, 0.3396, 0.8449], ["O", 0.3738, 0.8015, 0.775], ["Al", 0.648, 0.3498, 0.5308], ["O", 0.5251, 0.1281, 0.8856], ["N", 0.6195, 0.1169, 0.9818], ["Al", 0.2443, 0.3943, 0.6476], ["N", 0.7269, 0.0541, 0.7073], ["O", 0.0346, 0.8066, 0.6206], ["O", 0.1531, 0.9325, 0.8013], ["O", 0.749, 0.4552, 0.734], ["Ta", 0.8941, 0.0547, 0.6761], ["O", 0.2164, 0.2812, 0.9073], ["Ta", 0.965, 0.7709, 0.899], ["Al", 0.6951, 0.736, 0.8336], ["Al", 0.4306, 0.2128, 0.5977], ["O", 0.8556, 0.9993, 0.7983], ["O", 0.7735, 0.6236, 0.8041], ["Ta", 0.0851, 0.5659, 0.7228], ["Al", 0.8822, 0.3822, 0.7566], ["O", 0.4515, 0.5949, 0.7791], ["Ta", 0.7439, 0.0949, 0.7673], ["Al", 0.9712, 0.9179, 0.587], ["N", 0.4625, 0.885, 0.6931], ["N", 0.9609, 0.2446, 0.9432], ["N", 0.8183, 0.3026, 0.6543], ["O", 0.2088, 0.7335, 0.481], ["O", 0.6559, 0.7172, 0.732], ["O", 0.1598, 0.4999, 0.6183], ["N", 0.242, 0.4279, 0.7098], ["Al", 0.3795, 0.4866, 0.7408], ["O", 0.8439, 0.8462, 0.561], ["Al", 0.2113, 0.8117, 0.7675], ["O", 0.9245, 0.6272, 0.7313], ["O", 0.7874, 0.1078, 0.8737], ["O", 0.8729, 0.3766, 0.4553], ["Ta", 0.0473, 0.6244, 0.6076], ["Ta", 0.5886, 0.9969, 0.6671], ["Al", 0.5259, 0.2822, 0.9076], ["Al", 0.8893, 0.1726, 0.5632], ["O", 0.2715, 0.1599, 0.5826], ["O", 0.1147, 0.6274, 0.9894], ["Ta", 0.6856, 0.0741, 0.9204], ["N", 0.5607, 0.6668, 0.8656], ["O", 0.2833, 0.2279, 0.4923], ["Al", 0.487, 0.503, 0.6434], ["O", 0.5438, 0.0328, 0.4754], ["Ta", 0.5184, 0.9904, 0.8424], ["N", 0.2925, 0.6065, 0.8587], ["Al", 0.9743, 0.3021, 0.6714], ["O", 0.9589, 0.9054, 0.6909], ["O", 0.6879, 0.2468, 0.4851], ["O", 0.4543, 0.2878, 0.9573], ["N", 0.3826, 0.8722, 0.8575], ["O", 0.1274, 0.1202, 0.9773], ["O", 0.1503, 0.2037, 0.7817], ["Ta", 0.1865, 0.1062, 0.5241], ["O", 0.6113, 0.8605, 0.8127], ["N", 0.141, 0.2626, 0.654], ["N", 0.2918, 0.9448, 0.5304], ["O", 0.5412, 0.4537, 0.4919], ["O", 0.4413, 0.3877, 0.8777], ["Al", 0.0989, 0.1697, 0.9145], ["O", 0.888, 0.4163, 0.8775], ["N", 0.612, 0.9192, 0.8964], ["O", 0.568, 0.9713, 0.5515], ["O", 0.5762, 0.2672, 0.7186], ["Al", 0.914, 0.0538, 0.8477], ["O", 0.5417, 0.2281, 0.5516], ["O", 0.3137, 0.5195, 0.5249], ["Ta", 0.486, 0.7296, 0.7265], ["O", 0.7938, 0.3091, 0.5637], ["O", 0.7377, 0.8214, 0.4805], ["N", 0.3227, 0.1365, 0.7203], ["Al", 0.1466, 0.585, 0.8285], ["O", 0.9495, 0.7722, 0.9588], ["Al", 0.1015, 0.8493, 0.6714], ["Al", 0.7145, 0.9432, 0.5734], ["Al", 0.8458, 0.9128, 0.5064], ["Al", 0.8746, 0.5515, 0.8436], ["O", 0.7847, 0.9723, 0.958], ["Al", 0.833, 0.3461, 0.9259], ["Ta", 0.2895, 0.8826, 0.911], ["O", 0.2731, 0.4999, 0.9488], ["O", 0.3622, 0.103, 0.8179], ["Ta", 0.4149, 0.6954, 0.8308], ["N", 0.6311, 0.6503, 0.9728], ["N", 0.7939, 0.7139, 0.8845], ["O", 0.0695, 0.9498, 0.5439], ["O", 0.1092, 0.6707, 0.6745], ["N", 0.9612, 0.073, 0.6142], ["O", 0.8055, 0.4716, 0.9587], ["N", 0.7849, 0.0591, 0.5348], ["Al", 0.7712, 0.6131, 0.7457], ["O", 0.9636, 0.9095, 0.4699], ["O", 0.4498, 0.7777, 0.9463], ["Ta", 0.4493, 0.8912, 0.5121], ["O", 0.4443, 0.5982, 0.602], ["O", 0.2026, 0.0334, 0.8897], ["O", 0.0643, 0.5107, 0.4807], ["O", 0.7086, 0.9351, 0.6288], ["N", 0.1306, 0.0926, 0.4608], ["N", 0.397, 0.872, 0.4495], ["O", 0.0454, 0.1899, 0.5451], ["Ta", 0.1909, 0.0838, 0.8244], ["Al", 0.694, 0.3567, 0.6901], ["N", 0.014, 0.3929, 0.7207], ["O", 0.6394, 0.4552, 0.6492], ["Ta", 0.1682, 0.2518, 0.721], ["O", 0.815, 0.2469, 0.7747], ["O", 0.2082, 0.8689, 0.7154], ["O", 0.6855, 0.2757, 0.9172], ["O", 0.3964, 0.362, 0.628], ["O", 0.9452, 0.4448, 0.804], ["O", 0.1536, 0.7848, 0.9088], ["O", 0.1453, 0.429, 0.8481], ["Ta", 0.2839, 0.432, 0.8934], ["Al", 0.1432, 0.1214, 0.6212], ["Ta", 0.4712, 0.5658, 0.5439], ["N", 0.5784, 0.0982, 0.7908], ["Al", 0.1679, 0.8255, 0.5292], ["O", 0.3064, 0.9667, 0.9638], ["O", 0.9615, 0.9239, 0.8772], ["N", 0.4456, 0.5838, 0.6956], ["Al", 0.6256, 0.1116, 0.5179], ["N", 0.498, 0.1089, 0.6383], ["N", 0.1599, 0.6451, 0.7732], ["O", 0.6352, 0.6273, 0.4473]]}, "definitions": "The barrier for holes is the channel's valence edge less the insulator's, and that for electrons is the insulator's conduction edge less the channel's. By our own rule, the glass's valence edge passes over one filled level for every 20 anions, which in oxides usually puts it 0.2 to 0.7 eV under the highest, and with nitrogen can put it further. Its conduction edge passes over up to as many empty levels that are spread over fewer than ten atoms.", "run_times": ["r²SCAN and HSE06 on the channel's crystal in our DFT code (8 atoms): 26 s on 16 vCPUs (Intel Xeon).", "melt, quench and vibrations of the glass with PET-MAD, 6 runs (114 atoms): 4,423 to 4,719 s each on 4 vCPUs (AMD EPYC).", "r²SCAN relaxation of the glass in our DFT code, 6 runs (114 atoms): 211 to 469 s each on 16 vCPUs (AMD EPYC, Intel Xeon).", "levels of the glass in our DFT code, once with HSE06 and twice with dielectric-dependent PBE0, 6 runs (114 atoms): 229 to 441 s each on 16 vCPUs (AMD EPYC, Intel Xeon).", "melt and quench of the insulator on the channel with PET-MAD, 10 runs (229 atoms): 650 to 1,356 s each on 16 vCPUs (AMD EPYC, Intel Xeon).", "r²SCAN relaxation of the stack in our DFT code, 10 runs (229 atoms): 103 to 203 s each on 16 vCPUs (AMD EPYC, Intel Xeon)."]}